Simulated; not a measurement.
{"material": "amorphous Ta₂O₅ on GaN", "family": "amorphous insulators on GaN and silicon carbide", "design": {"channel": "GaN", "host": "Ta", "guest": null, "share": 0.2, "nitrogen": 0}, "what": "one periodic stack of amorphous Ta₂O₅ and GaN(0001), with two interfaces", "formula": "Ga120Ta30H18N120O84", "method": "Quenched from the melt with the learned potential PET-MAD, and partly relaxed in r²SCAN with the channel's inner planes held. The barriers use this stack's line-up, HSE06 edges for the channel, and dielectric-dependent PBE0 edges for the vibrating glass. The channel is two mirrored halves, whose backs are capped with hydrogen and face each other across a gap.", "check_against_measurements": {"summary": "Barriers for holes were compared with 18 photoemission values from three groups, mostly of simple oxides on GaN. A change of insulator within one group's values was 0.63 eV off, against 1.03 eV for predicting no change, but among the metal oxides alone it was hardly better than predicting no change. Barriers for electrons failed the same check (1.6 eV off, no better than no change), and oxynitrides, the interface's own dipole and the other properties are unchecked.", "properties": {"barrier for holes": {"bar": "missed, with an error in a change of 0.63 eV, where 0.5 was allowed and predicting no change gives 1.03", "least_change_taken_as_resolved": "0.65 eV"}}, "failed": {"barrier for electrons": "an error in a change of 1.63 eV, against a bar of 0.50 and 1.60 for predicting no change"}}, "caveats": ["The hybrid's gaps of these glasses can miss those of real films by about 2 eV either way. Silica's is 9.9 eV against a measured 8.9 (Afanas'ev and Stesmans, 2000), and MgO's barriers on GaN are 2.3 eV for holes and 0.1 for electrons, against a measured 1.2 and 2.8 (Supardan and colleagues, 2019)."], "caution": "Some of these results are doubtful; see the notes after them.", "against_photoemission": "In this design's mean, the insulator's conduction edge over the channel's valence edge is 0.82 eV above one group's measured value, and the barrier for holes is 0.46 eV above one group's measured value.", "quench_ps": 13.8, "barriers_ev": {"electrons": 1.142, "holes": 1.383}, "r2scan_gap_at_one_k_point_ev": 2.424, "largest_force_left_ev_angstrom": 0.085, "structure_from_learned_potential": {"lattice_angstrom": [[9.567, 5.524, 0.0], [-9.567, 5.524, 0.0], [0.0, 0.0, 47.448]], "sites_fractional": [["Ga", 0.0021, 0.502, 0.5887], ["Ga", 0.167, 0.8388, 0.5922], ["Ga", 0.9986, 0.0018, 0.5884], ["Ga", 0.1652, 0.3322, 0.5916], ["Ga", 0.3337, 0.6674, 0.5916], ["Ga", 0.336, 0.1701, 0.5902], ["Ga", 0.4974, 0.4987, 0.5921], ["Ga", 0.6633, 0.8288, 0.5917], ["Ga", 0.4973, 0.9972, 0.5903], ["Ga", 0.6667, 0.3338, 0.5919], ["Ga", 0.8356, 0.6694, 0.5914], ["Ga", 0.832, 0.1639, 0.5899], ["N", 0.1681, 0.6718, 0.5784], ["N", 0.3322, 0.002, 0.5775], ["N", 0.1672, 0.1675, 0.577], ["N", 0.3307, 0.4995, 0.5777], ["N", 0.5001, 0.8322, 0.577], ["N", 0.5045, 0.3371, 0.5775], ["N", 0.6667, 0.6636, 0.5781], ["N", 0.8279, 0.9967, 0.5774], ["N", 0.6647, 0.1661, 0.578], ["N", 0.8331, 0.5015, 0.5779], ["N", 0.001, 0.8346, 0.5769], ["N", 0.9998, 0.3319, 0.5771], ["Ga", 0.1678, 0.6683, 0.5368], ["Ga", 0.3328, 0.0001, 0.5366], ["Ga", 0.1672, 0.1673, 0.5363], ["Ga", 0.3331, 0.5, 0.5369], ["Ga", 0.5001, 0.8329, 0.5365], ["Ga", 0.5011, 0.3345, 0.5367], ["Ga", 0.6666, 0.666, 0.537], ["Ga", 0.8318, 0.999, 0.5363], ["Ga", 0.666, 0.1667, 0.5368], ["Ga", 0.8326, 0.5003, 0.5367], ["Ga", 0.0005, 0.8329, 0.5363], ["Ga", 0.0006, 0.3329, 0.5363], ["N", 0.0, 0.5, 0.5231], ["N", 0.1667, 0.8333, 0.5231], ["N", 0.0, 0.0, 0.5231], ["N", 0.1667, 0.3333, 0.5231], ["N", 0.3333, 0.6667, 0.5231], ["N", 0.3333, 0.1667, 0.5231], ["N", 0.5, 0.5, 0.5231], ["N", 0.6667, 0.8333, 0.5231], ["N", 0.5, 0.0, 0.5231], ["N", 0.6667, 0.3333, 0.5231], ["N", 0.8333, 0.6667, 0.5231], ["N", 0.8333, 0.1667, 0.5231], ["Ga", 0.0, 0.5, 0.4819], ["Ga", 0.1667, 0.8333, 0.4819], ["Ga", 0.0, 0.0, 0.4819], ["Ga", 0.1667, 0.3333, 0.4819], ["Ga", 0.3333, 0.6667, 0.4819], ["Ga", 0.3333, 0.1667, 0.4819], ["Ga", 0.5, 0.5, 0.4819], ["Ga", 0.6667, 0.8333, 0.4819], ["Ga", 0.5, 0.0, 0.4819], ["Ga", 0.6667, 0.3333, 0.4819], ["Ga", 0.8333, 0.6667, 0.4819], ["Ga", 0.8333, 0.1667, 0.4819], ["N", 0.1667, 0.6667, 0.4684], ["N", 0.3333, 1.0, 0.4684], ["N", 0.1667, 0.1667, 0.4684], ["N", 0.3333, 0.5, 0.4684], ["N", 0.5, 0.8333, 0.4684], ["N", 0.5, 0.3333, 0.4684], ["N", 0.6667, 0.6667, 0.4684], ["N", 0.8333, 1.0, 0.4684], ["N", 0.6667, 0.1667, 0.4684], ["N", 0.8333, 0.5, 0.4684], ["N", 0.0, 0.8333, 0.4684], ["N", 1.0, 0.3333, 0.4684], ["Ga", 0.1667, 0.6667, 0.4271], ["Ga", 0.3333, 1.0, 0.4271], ["Ga", 0.1667, 0.1667, 0.4271], ["Ga", 0.3333, 0.5, 0.4271], ["Ga", 0.5, 0.8333, 0.4271], ["Ga", 0.5, 0.3333, 0.4271], ["Ga", 0.6667, 0.6667, 0.4271], ["Ga", 0.8333, 1.0, 0.4271], ["Ga", 0.6667, 0.1667, 0.4271], ["Ga", 0.8333, 0.5, 0.4271], ["Ga", 0.0, 0.8333, 0.4271], ["Ga", 1.0, 0.3333, 0.4271], ["N", 0.0, 0.5, 0.4136], ["N", 0.1667, 0.8333, 0.4136], ["N", 0.0, 0.0, 0.4136], ["N", 0.1667, 0.3333, 0.4136], ["N", 0.3333, 0.6667, 0.4136], ["N", 0.3333, 0.1667, 0.4136], ["N", 0.5, 0.5, 0.4136], ["N", 0.6667, 0.8333, 0.4136], ["N", 0.5, 0.0, 0.4136], ["N", 0.6667, 0.3333, 0.4136], ["N", 0.8333, 0.6667, 0.4136], ["N", 0.8333, 0.1667, 0.4136], ["Ga", 0.0, 0.5, 0.3724], ["Ga", 0.1667, 0.8333, 0.3724], ["Ga", 0.0, 0.0, 0.3724], ["Ga", 0.1667, 0.3333, 0.3724], ["Ga", 0.3333, 0.6667, 0.3724], ["Ga", 0.3333, 0.1667, 0.3724], ["Ga", 0.5, 0.5, 0.3724], ["Ga", 0.6667, 0.8333, 0.3724], ["Ga", 0.5, 0.0, 0.3724], ["Ga", 0.6667, 0.3333, 0.3724], ["Ga", 0.8333, 0.6667, 0.3724], ["Ga", 0.8333, 0.1667, 0.3724], ["N", 0.1667, 0.6667, 0.3589], ["N", 0.3333, 1.0, 0.3589], ["N", 0.1667, 0.1667, 0.3589], ["N", 0.3333, 0.5, 0.3589], ["N", 0.5, 0.8333, 0.3589], ["N", 0.5, 0.3333, 0.3589], ["N", 0.6667, 0.6667, 0.3589], ["N", 0.8333, 1.0, 0.3589], ["N", 0.6667, 0.1667, 0.3589], ["N", 0.8333, 0.5, 0.3589], ["N", 0.0, 0.8333, 0.3589], ["N", 1.0, 0.3333, 0.3589], ["H", 0.3333, 1.0, 0.3374], ["H", 0.1667, 0.1667, 0.3374], ["H", 0.3333, 0.5, 0.3374], ["H", 0.5, 0.8333, 0.3374], ["H", 0.6667, 0.6667, 0.3374], ["H", 0.6667, 0.1667, 0.3374], ["H", 0.8333, 0.5, 0.3374], ["H", 0.0, 0.8333, 0.3374], ["H", 1.0, 0.3333, 0.3374], ["Ga", 0.0033, 0.5049, 0.0025], ["Ga", 0.1682, 0.8341, 0.0013], ["Ga", 0.9991, 0.001, 0.001], ["Ga", 0.1613, 0.3335, 1.0], ["Ga", 0.3387, 0.6676, 0.9981], ["Ga", 0.3345, 0.1692, 0.9993], ["Ga", 0.5035, 0.5008, 0.0006], ["Ga", 0.6693, 0.8336, 0.0023], ["Ga", 0.4996, 0.0044, 0.0005], ["Ga", 0.6742, 0.3386, 0.9982], ["Ga", 0.8354, 0.6671, 0.0021], ["Ga", 0.8279, 0.1634, 0.9994], ["N", 0.1756, 0.6707, 0.0139], ["N", 0.3333, 0.0035, 0.0136], ["N", 0.1676, 0.1697, 0.0129], ["N", 0.3325, 0.4982, 0.0124], ["N", 0.501, 0.8362, 0.0128], ["N", 0.5035, 0.3328, 0.0125], ["N", 0.6681, 0.6664, 0.0155], ["N", 0.8345, 0.0026, 0.0144], ["N", 0.6663, 0.1698, 0.0135], ["N", 0.8351, 0.5018, 0.015], ["N", 0.002, 0.8358, 0.0139], ["N", 0.9944, 0.3317, 0.0135], ["Ga", 0.1687, 0.6676, 0.0548], ["Ga", 0.3337, 0.0011, 0.0547], ["Ga", 0.1673, 0.1674, 0.0544], ["Ga", 0.3333, 0.5, 0.0541], ["Ga", 0.4996, 0.8335, 0.0544], ["Ga", 0.5012, 0.3331, 0.054], ["Ga", 0.6669, 0.6663, 0.0556], ["Ga", 0.8336, 0.0008, 0.0551], ["Ga", 0.6671, 0.1678, 0.0544], ["Ga", 0.8327, 0.4995, 0.0553], ["Ga", 0.0001, 0.8336, 0.055], ["Ga", 0.9987, 0.3324, 0.0547], ["N", 0.0, 0.5, 0.0682], ["N", 0.1667, 0.8333, 0.0682], ["N", 0.0, 0.0, 0.0682], ["N", 0.1667, 0.3333, 0.0682], ["N", 0.3333, 0.6667, 0.0682], ["N", 0.3333, 0.1667, 0.0682], ["N", 0.5, 0.5, 0.0682], ["N", 0.6667, 0.8333, 0.0682], ["N", 0.5, 0.0, 0.0682], ["N", 0.6667, 0.3333, 0.0682], ["N", 0.8333, 0.6667, 0.0682], ["N", 0.8333, 0.1667, 0.0682], ["Ga", 0.0, 0.5, 0.1095], ["Ga", 0.1667, 0.8333, 0.1095], ["Ga", 0.0, 0.0, 0.1095], ["Ga", 0.1667, 0.3333, 0.1095], ["Ga", 0.3333, 0.6667, 0.1095], ["Ga", 0.3333, 0.1667, 0.1095], ["Ga", 0.5, 0.5, 0.1095], ["Ga", 0.6667, 0.8333, 0.1095], ["Ga", 0.5, 0.0, 0.1095], ["Ga", 0.6667, 0.3333, 0.1095], ["Ga", 0.8333, 0.6667, 0.1095], ["Ga", 0.8333, 0.1667, 0.1095], ["N", 0.1667, 0.6667, 0.123], ["N", 0.3333, 1.0, 0.123], ["N", 0.1667, 0.1667, 0.123], ["N", 0.3333, 0.5, 0.123], ["N", 0.5, 0.8333, 0.123], ["N", 0.5, 0.3333, 0.123], ["N", 0.6667, 0.6667, 0.123], ["N", 0.8333, 1.0, 0.123], ["N", 0.6667, 0.1667, 0.123], ["N", 0.8333, 0.5, 0.123], ["N", 0.0, 0.8333, 0.123], ["N", 1.0, 0.3333, 0.123], ["Ga", 0.1667, 0.6667, 0.1642], ["Ga", 0.3333, 1.0, 0.1642], ["Ga", 0.1667, 0.1667, 0.1642], ["Ga", 0.3333, 0.5, 0.1642], ["Ga", 0.5, 0.8333, 0.1642], ["Ga", 0.5, 0.3333, 0.1642], ["Ga", 0.6667, 0.6667, 0.1642], ["Ga", 0.8333, 1.0, 0.1642], ["Ga", 0.6667, 0.1667, 0.1642], ["Ga", 0.8333, 0.5, 0.1642], ["Ga", 0.0, 0.8333, 0.1642], ["Ga", 1.0, 0.3333, 0.1642], ["N", 0.0, 0.5, 0.1777], ["N", 0.1667, 0.8333, 0.1777], ["N", 0.0, 0.0, 0.1777], ["N", 0.1667, 0.3333, 0.1777], ["N", 0.3333, 0.6667, 0.1777], ["N", 0.3333, 0.1667, 0.1777], ["N", 0.5, 0.5, 0.1777], ["N", 0.6667, 0.8333, 0.1777], ["N", 0.5, 0.0, 0.1777], ["N", 0.6667, 0.3333, 0.1777], ["N", 0.8333, 0.6667, 0.1777], ["N", 0.8333, 0.1667, 0.1777], ["Ga", 0.0, 0.5, 0.219], ["Ga", 0.1667, 0.8333, 0.219], ["Ga", 0.0, 0.0, 0.219], ["Ga", 0.1667, 0.3333, 0.219], ["Ga", 0.3333, 0.6667, 0.219], ["Ga", 0.3333, 0.1667, 0.219], ["Ga", 0.5, 0.5, 0.219], ["Ga", 0.6667, 0.8333, 0.219], ["Ga", 0.5, 0.0, 0.219], ["Ga", 0.6667, 0.3333, 0.219], ["Ga", 0.8333, 0.6667, 0.219], ["Ga", 0.8333, 0.1667, 0.219], ["N", 0.1667, 0.6667, 0.2324], ["N", 0.3333, 1.0, 0.2324], ["N", 0.1667, 0.1667, 0.2324], ["N", 0.3333, 0.5, 0.2324], ["N", 0.5, 0.8333, 0.2324], ["N", 0.5, 0.3333, 0.2324], ["N", 0.6667, 0.6667, 0.2324], ["N", 0.8333, 1.0, 0.2324], ["N", 0.6667, 0.1667, 0.2324], ["N", 0.8333, 0.5, 0.2324], ["N", 0.0, 0.8333, 0.2324], ["N", 1.0, 0.3333, 0.2324], ["H", 0.3333, 1.0, 0.2539], ["H", 0.1667, 0.1667, 0.2539], ["H", 0.3333, 0.5, 0.2539], ["H", 0.5, 0.8333, 0.2539], ["H", 0.6667, 0.6667, 0.2539], ["H", 0.6667, 0.1667, 0.2539], ["H", 0.8333, 0.5, 0.2539], ["H", 0.0, 0.8333, 0.2539], ["H", 1.0, 0.3333, 0.2539], ["O", 0.9256, 0.3753, 0.6836], ["O", 0.3682, 0.6633, 0.9594], ["Ta", 0.0947, 0.5615, 0.8122], ["O", 0.7392, 0.7406, 0.7991], ["Ta", 0.687, 0.672, 0.9435], ["O", 0.9879, 0.8566, 0.8225], ["O", 0.2101, 0.19, 0.7919], ["Ta", 0.7156, 0.8567, 0.7753], ["O", 0.9933, 0.4795, 0.6274], ["O", 0.5181, 0.7776, 0.7679], ["O", 0.1613, 0.2125, 0.9152], ["O", 0.6407, 0.5268, 0.7219], ["O", 0.564, 0.8752, 0.9216], ["O", 0.8865, 0.6041, 0.6939], ["Ta", 0.6356, 0.0542, 0.9357], ["O", 0.3547, 0.9925, 0.6782], ["O", 0.9209, 0.9858, 0.7718], ["O", 0.1726, 0.1014, 0.6693], ["O", 0.9421, 0.3966, 0.9188], ["Ta", 0.457, 0.4817, 0.7084], ["Ta", 0.4897, 0.6619, 0.6535], ["O", 0.8041, 0.1853, 0.8571], ["O", 0.2452, 0.7402, 0.8303], ["O", 0.7308, 0.3652, 0.9606], ["Ta", 0.0448, 0.0219, 0.8003], ["O", 0.7184, 0.4933, 0.806], ["Ta", 0.9643, 0.0062, 0.9247], ["O", 0.8179, 0.8332, 0.9163], ["O", 0.9002, 0.8384, 0.6832], ["Ta", 0.8516, 0.3335, 0.6458], ["O", 0.4006, 0.1334, 0.7312], ["O", 0.1124, 0.9735, 0.9119], ["O", 0.3953, 0.3882, 0.7455], ["O", 0.6829, 0.3845, 0.8705], ["Ta", 0.2639, 0.0674, 0.7025], ["O", 0.1117, 0.3337, 0.9621], ["Ta", 0.8396, 0.1831, 0.8183], ["O", 0.28, 0.7547, 0.9151], ["O", 0.6382, 0.1597, 0.9033], ["Ta", 0.3169, 0.2061, 0.7577], ["O", 0.3633, 0.2141, 0.6276], ["O", 0.4612, 0.9657, 0.6276], ["O", 0.2393, 0.5692, 0.783], ["Ta", 0.1144, 0.797, 0.7529], ["O", 0.4706, 0.2089, 0.7813], ["Ta", 0.8805, 0.5073, 0.9389], ["O", 0.1464, 0.8815, 0.7149], ["Ta", 0.6327, 0.1927, 0.8638], ["O", 0.9612, 0.5898, 0.8339], ["O", 0.0189, 0.5532, 0.9653], ["O", 0.1655, 0.3085, 0.6301], ["Ta", 0.3367, 0.6803, 0.7529], ["O", 0.4445, 0.4129, 0.8087], ["O", 0.4572, 0.7968, 0.6749], ["O", 0.6004, 0.6514, 0.685], ["O", 0.3468, 0.0236, 0.9131], ["O", 0.2383, 0.488, 0.9119], ["O", 0.399, 0.3026, 0.69], ["Ta", 0.0737, 0.3318, 0.925], ["O", 0.3295, 0.1849, 0.9601], ["O", 0.8368, 0.1771, 0.6292], ["Ta", 0.2953, 0.2934, 0.6527], ["O", 0.837, 0.6582, 0.9628], ["O", 0.3419, 0.4783, 0.6741], ["O", 0.5012, 0.0281, 0.9615], ["O", 0.9131, 0.1402, 0.9136], ["O", 0.3396, 0.6773, 0.6302], ["Ta", 0.396, 0.6749, 0.9208], ["Ta", 0.3872, 0.5119, 0.831], ["O", 0.4921, 0.7094, 0.8237], ["O", 0.9943, 0.0133, 0.9623], ["O", 0.9624, 0.3639, 0.8045], ["O", 0.4722, 0.2037, 0.8449], ["O", 0.7339, 0.6362, 0.8581], ["O", 0.2047, 0.4765, 0.8335], ["O", 0.7308, 0.5406, 0.9173], ["Ta", 0.6033, 0.4897, 0.8872], ["O", 0.6309, 0.7837, 0.6293], ["Ta", 0.556, 0.3113, 0.8124], ["O", 0.3078, 0.8328, 0.7513], ["Ta", 0.4187, 0.8016, 0.8461], ["O", 0.1134, 0.6063, 0.7311], ["O", 0.4038, 0.7034, 0.8769], ["Ta", 0.999, 0.8656, 0.6489], ["O", 0.9187, 0.7243, 0.7429], ["O", 0.0038, 0.6823, 0.9166], ["O", 0.1524, 0.9521, 0.7743], ["O", 0.1748, 0.1347, 0.73], ["Ta", 0.837, 0.6604, 0.8261], ["Ta", 0.1763, 0.8383, 0.9251], ["O", 0.1641, 0.8591, 0.6323], ["O", 0.5466, 0.617, 0.9115], ["Ta", 0.342, 0.8487, 0.6555], ["O", 0.9712, 0.1177, 0.8225], ["O", 0.7271, 0.0216, 0.7951], ["O", 0.1626, 0.6863, 0.6714], ["O", 0.4595, 0.319, 0.9046], ["O", 0.4637, 0.4934, 0.6304], ["O", 0.4454, 0.4744, 0.864], ["O", 0.8742, 0.7051, 0.6298], ["O", 0.0616, 0.6595, 0.7833], ["O", 0.1792, 0.8565, 0.9629], ["O", 0.5181, 0.9914, 0.8535], ["Ta", 0.0293, 0.568, 0.696], ["Ta", 0.309, 0.167, 0.922], ["O", 0.6856, 0.237, 0.8195], ["O", 0.7837, 0.1205, 0.9613], ["O", 0.542, 0.5219, 0.963], ["O", 0.6878, 0.813, 0.9647], ["O", 0.6982, 0.3375, 0.631], ["Ta", 0.7935, 0.7072, 0.7138], ["O", 0.7346, 0.8111, 0.737], ["O", 0.9802, 0.9892, 0.627], ["O", 0.3742, 0.5901, 0.7235]]}, "structure_after_r2scan": {"lattice_angstrom": [[9.567, 5.524, 0.0], [-9.567, 5.524, 0.0], [0.0, 0.0, 47.448]], "sites_fractional": [["Ga", 0.0014, 0.4998, 0.5891], ["Ga", 0.1667, 0.8374, 0.5922], ["Ga", 0.9979, 0.0, 0.5886], ["Ga", 0.1649, 0.3298, 0.5917], ["Ga", 0.3333, 0.6652, 0.5914], ["Ga", 0.3364, 0.1682, 0.5899], ["Ga", 0.4974, 0.4966, 0.5922], ["Ga", 0.6627, 0.8267, 0.5918], ["Ga", 0.4972, 0.9955, 0.5904], ["Ga", 0.6666, 0.3326, 0.5921], ["Ga", 0.8361, 0.668, 0.5918], ["Ga", 0.8316, 0.1626, 0.5901], ["N", 0.1676, 0.67, 0.5786], ["N", 0.3323, 0.0001, 0.5774], ["N", 0.167, 0.1655, 0.5772], ["N", 0.3305, 0.4973, 0.5779], ["N", 0.4998, 0.8302, 0.5772], ["N", 0.5044, 0.3356, 0.5775], ["N", 0.6668, 0.6621, 0.5784], ["N", 0.8275, 0.9952, 0.5776], ["N", 0.6643, 0.1646, 0.5781], ["N", 0.8332, 0.5002, 0.5781], ["N", 0.001, 0.8335, 0.577], ["N", 1.0, 0.3304, 0.5773], ["Ga", 0.1675, 0.668, 0.5369], ["Ga", 0.3328, 0.9998, 0.5366], ["Ga", 0.1671, 0.1671, 0.5363], ["Ga", 0.333, 0.4997, 0.537], ["Ga", 0.5002, 0.8328, 0.5366], ["Ga", 0.5014, 0.3345, 0.5366], ["Ga", 0.6667, 0.6658, 0.5372], ["Ga", 0.8316, 0.9989, 0.5364], ["Ga", 0.666, 0.1666, 0.5368], ["Ga", 0.8326, 0.5002, 0.5368], ["Ga", 0.0004, 0.8328, 0.5364], ["Ga", 0.0006, 0.3328, 0.5364], ["N", 0.0, 0.5, 0.5231], ["N", 0.1667, 0.8333, 0.5231], ["N", 0.0, 0.0, 0.5231], ["N", 0.1667, 0.3333, 0.5231], ["N", 0.3333, 0.6667, 0.5231], ["N", 0.3333, 0.1667, 0.5231], ["N", 0.5, 0.5, 0.5231], ["N", 0.6667, 0.8333, 0.5231], ["N", 0.5, 0.0, 0.5231], ["N", 0.6667, 0.3333, 0.5231], ["N", 0.8333, 0.6667, 0.5231], ["N", 0.8333, 0.1667, 0.5231], ["Ga", 0.0, 0.5, 0.4819], ["Ga", 0.1667, 0.8333, 0.4819], ["Ga", 0.0, 0.0, 0.4819], ["Ga", 0.1667, 0.3333, 0.4819], ["Ga", 0.3333, 0.6667, 0.4819], ["Ga", 0.3333, 0.1667, 0.4819], ["Ga", 0.5, 0.5, 0.4819], ["Ga", 0.6667, 0.8333, 0.4819], ["Ga", 0.5, 0.0, 0.4819], ["Ga", 0.6667, 0.3333, 0.4819], ["Ga", 0.8333, 0.6667, 0.4819], ["Ga", 0.8333, 0.1667, 0.4819], ["N", 0.1667, 0.6667, 0.4684], ["N", 0.3333, 1.0, 0.4684], ["N", 0.1667, 0.1667, 0.4684], ["N", 0.3333, 0.5, 0.4684], ["N", 0.5, 0.8333, 0.4684], ["N", 0.5, 0.3333, 0.4684], ["N", 0.6667, 0.6667, 0.4684], ["N", 0.8333, 1.0, 0.4684], ["N", 0.6667, 0.1667, 0.4684], ["N", 0.8333, 0.5, 0.4684], ["N", 0.0, 0.8333, 0.4684], ["N", 1.0, 0.3333, 0.4684], ["Ga", 0.1667, 0.6667, 0.4271], ["Ga", 0.3333, 1.0, 0.4271], ["Ga", 0.1667, 0.1667, 0.4271], ["Ga", 0.3333, 0.5, 0.4271], ["Ga", 0.5, 0.8333, 0.4271], ["Ga", 0.5, 0.3333, 0.4271], ["Ga", 0.6667, 0.6667, 0.4271], ["Ga", 0.8333, 1.0, 0.4271], ["Ga", 0.6667, 0.1667, 0.4271], ["Ga", 0.8333, 0.5, 0.4271], ["Ga", 0.0, 0.8333, 0.4271], ["Ga", 1.0, 0.3333, 0.4271], ["N", 0.0, 0.5, 0.4136], ["N", 0.1667, 0.8333, 0.4136], ["N", 0.0, 0.0, 0.4136], ["N", 0.1667, 0.3333, 0.4136], ["N", 0.3333, 0.6667, 0.4136], ["N", 0.3333, 0.1667, 0.4136], ["N", 0.5, 0.5, 0.4136], ["N", 0.6667, 0.8333, 0.4136], ["N", 0.5, 0.0, 0.4136], ["N", 0.6667, 0.3333, 0.4136], ["N", 0.8333, 0.6667, 0.4136], ["N", 0.8333, 0.1667, 0.4136], ["Ga", 0.0, 0.5, 0.3724], ["Ga", 0.1667, 0.8333, 0.3724], ["Ga", 0.0, 0.0, 0.3724], ["Ga", 0.1667, 0.3333, 0.3724], ["Ga", 0.3333, 0.6667, 0.3724], ["Ga", 0.3333, 0.1667, 0.3724], ["Ga", 0.5, 0.5, 0.3724], ["Ga", 0.6667, 0.8333, 0.3724], ["Ga", 0.5, 0.0, 0.3724], ["Ga", 0.6667, 0.3333, 0.3724], ["Ga", 0.8333, 0.6667, 0.3724], ["Ga", 0.8333, 0.1667, 0.3724], ["N", 0.1667, 0.6667, 0.3589], ["N", 0.3333, 1.0, 0.3589], ["N", 0.1667, 0.1667, 0.3589], ["N", 0.3333, 0.5, 0.3589], ["N", 0.5, 0.8333, 0.3589], ["N", 0.5, 0.3333, 0.3589], ["N", 0.6667, 0.6667, 0.3589], ["N", 0.8333, 1.0, 0.3589], ["N", 0.6667, 0.1667, 0.3589], ["N", 0.8333, 0.5, 0.3589], ["N", 0.0, 0.8333, 0.3589], ["N", 1.0, 0.3333, 0.3589], ["H", 0.3333, 1.0, 0.3374], ["H", 0.1667, 0.1667, 0.3374], ["H", 0.3333, 0.5, 0.3374], ["H", 0.5, 0.8333, 0.3374], ["H", 0.6667, 0.6667, 0.3374], ["H", 0.6667, 0.1667, 0.3374], ["H", 0.8333, 0.5, 0.3374], ["H", 0.0, 0.8333, 0.3374], ["H", 1.0, 0.3333, 0.3374], ["Ga", 0.0022, 0.5048, 0.0023], ["Ga", 0.1675, 0.8343, 0.0014], ["Ga", 0.9985, 0.001, 0.0008], ["Ga", 0.1603, 0.3337, 0.9998], ["Ga", 0.3385, 0.6675, 0.9982], ["Ga", 0.3337, 0.1694, 0.9991], ["Ga", 0.5028, 0.5008, 0.0005], ["Ga", 0.6691, 0.8336, 0.0023], ["Ga", 0.4997, 0.0046, 0.0003], ["Ga", 0.6734, 0.3383, 0.9982], ["Ga", 0.8343, 0.6667, 0.0018], ["Ga", 0.8272, 0.1631, 0.9996], ["N", 0.1749, 0.6707, 0.0136], ["N", 0.3331, 0.0037, 0.0135], ["N", 0.1669, 0.1698, 0.0128], ["N", 0.3319, 0.498, 0.0125], ["N", 0.5008, 0.8363, 0.0128], ["N", 0.5029, 0.3327, 0.0124], ["N", 0.6677, 0.6662, 0.0154], ["N", 0.8344, 0.0024, 0.0144], ["N", 0.6657, 0.1699, 0.0136], ["N", 0.8343, 0.5017, 0.0149], ["N", 0.001, 0.8356, 0.0138], ["N", 0.994, 0.332, 0.0136], ["Ga", 0.1686, 0.6675, 0.0547], ["Ga", 0.3338, 0.0011, 0.0546], ["Ga", 0.1671, 0.1674, 0.0543], ["Ga", 0.3331, 0.4999, 0.0541], ["Ga", 0.4996, 0.8336, 0.0543], ["Ga", 0.5011, 0.3331, 0.054], ["Ga", 0.6669, 0.6663, 0.0555], ["Ga", 0.8336, 0.0008, 0.0551], ["Ga", 0.6668, 0.1677, 0.0544], ["Ga", 0.8326, 0.4996, 0.0552], ["Ga", 0.9998, 0.8335, 0.0549], ["Ga", 0.9986, 0.3325, 0.0547], ["N", 0.0, 0.5, 0.0682], ["N", 0.1667, 0.8333, 0.0682], ["N", 0.0, 0.0, 0.0682], ["N", 0.1667, 0.3333, 0.0682], ["N", 0.3333, 0.6667, 0.0682], ["N", 0.3333, 0.1667, 0.0682], ["N", 0.5, 0.5, 0.0682], ["N", 0.6667, 0.8333, 0.0682], ["N", 0.5, 0.0, 0.0682], ["N", 0.6667, 0.3333, 0.0682], ["N", 0.8333, 0.6667, 0.0682], ["N", 0.8333, 0.1667, 0.0682], ["Ga", 0.0, 0.5, 0.1095], ["Ga", 0.1667, 0.8333, 0.1095], ["Ga", 0.0, 0.0, 0.1095], ["Ga", 0.1667, 0.3333, 0.1095], ["Ga", 0.3333, 0.6667, 0.1095], ["Ga", 0.3333, 0.1667, 0.1095], ["Ga", 0.5, 0.5, 0.1095], ["Ga", 0.6667, 0.8333, 0.1095], ["Ga", 0.5, 0.0, 0.1095], ["Ga", 0.6667, 0.3333, 0.1095], ["Ga", 0.8333, 0.6667, 0.1095], ["Ga", 0.8333, 0.1667, 0.1095], ["N", 0.1667, 0.6667, 0.123], ["N", 0.3333, 1.0, 0.123], ["N", 0.1667, 0.1667, 0.123], ["N", 0.3333, 0.5, 0.123], ["N", 0.5, 0.8333, 0.123], ["N", 0.5, 0.3333, 0.123], ["N", 0.6667, 0.6667, 0.123], ["N", 0.8333, 1.0, 0.123], ["N", 0.6667, 0.1667, 0.123], ["N", 0.8333, 0.5, 0.123], ["N", 0.0, 0.8333, 0.123], ["N", 1.0, 0.3333, 0.123], ["Ga", 0.1667, 0.6667, 0.1642], ["Ga", 0.3333, 1.0, 0.1642], ["Ga", 0.1667, 0.1667, 0.1642], ["Ga", 0.3333, 0.5, 0.1642], ["Ga", 0.5, 0.8333, 0.1642], ["Ga", 0.5, 0.3333, 0.1642], ["Ga", 0.6667, 0.6667, 0.1642], ["Ga", 0.8333, 1.0, 0.1642], ["Ga", 0.6667, 0.1667, 0.1642], ["Ga", 0.8333, 0.5, 0.1642], ["Ga", 0.0, 0.8333, 0.1642], ["Ga", 1.0, 0.3333, 0.1642], ["N", 0.0, 0.5, 0.1777], ["N", 0.1667, 0.8333, 0.1777], ["N", 0.0, 0.0, 0.1777], ["N", 0.1667, 0.3333, 0.1777], ["N", 0.3333, 0.6667, 0.1777], ["N", 0.3333, 0.1667, 0.1777], ["N", 0.5, 0.5, 0.1777], ["N", 0.6667, 0.8333, 0.1777], ["N", 0.5, 0.0, 0.1777], ["N", 0.6667, 0.3333, 0.1777], ["N", 0.8333, 0.6667, 0.1777], ["N", 0.8333, 0.1667, 0.1777], ["Ga", 0.0, 0.5, 0.219], ["Ga", 0.1667, 0.8333, 0.219], ["Ga", 0.0, 0.0, 0.219], ["Ga", 0.1667, 0.3333, 0.219], ["Ga", 0.3333, 0.6667, 0.219], ["Ga", 0.3333, 0.1667, 0.219], ["Ga", 0.5, 0.5, 0.219], ["Ga", 0.6667, 0.8333, 0.219], ["Ga", 0.5, 0.0, 0.219], ["Ga", 0.6667, 0.3333, 0.219], ["Ga", 0.8333, 0.6667, 0.219], ["Ga", 0.8333, 0.1667, 0.219], ["N", 0.1667, 0.6667, 0.2324], ["N", 0.3333, 1.0, 0.2324], ["N", 0.1667, 0.1667, 0.2324], ["N", 0.3333, 0.5, 0.2324], ["N", 0.5, 0.8333, 0.2324], ["N", 0.5, 0.3333, 0.2324], ["N", 0.6667, 0.6667, 0.2324], ["N", 0.8333, 1.0, 0.2324], ["N", 0.6667, 0.1667, 0.2324], ["N", 0.8333, 0.5, 0.2324], ["N", 0.0, 0.8333, 0.2324], ["N", 1.0, 0.3333, 0.2324], ["H", 0.3333, 1.0, 0.2539], ["H", 0.1667, 0.1667, 0.2539], ["H", 0.3333, 0.5, 0.2539], ["H", 0.5, 0.8333, 0.2539], ["H", 0.6667, 0.6667, 0.2539], ["H", 0.6667, 0.1667, 0.2539], ["H", 0.8333, 0.5, 0.2539], ["H", 0.0, 0.8333, 0.2539], ["H", 1.0, 0.3333, 0.2539], ["O", 0.9255, 0.3728, 0.6837], ["O", 0.3686, 0.6609, 0.9597], ["Ta", 0.0827, 0.5555, 0.8126], ["O", 0.7256, 0.7349, 0.7984], ["Ta", 0.6835, 0.6707, 0.9431], ["O", 0.9765, 0.8479, 0.8214], ["O", 0.1931, 0.1841, 0.7911], ["Ta", 0.7016, 0.8493, 0.7742], ["O", 0.9892, 0.4732, 0.6278], ["O", 0.5043, 0.7675, 0.7674], ["O", 0.1535, 0.2095, 0.9153], ["O", 0.6319, 0.5179, 0.7224], ["O", 0.5616, 0.8733, 0.9223], ["O", 0.8803, 0.5972, 0.6949], ["Ta", 0.6354, 0.0541, 0.9355], ["O", 0.3542, 0.9826, 0.6787], ["O", 0.9084, 0.9809, 0.7712], ["O", 0.1696, 0.0871, 0.668], ["O", 0.9361, 0.394, 0.9186], ["Ta", 0.4489, 0.4718, 0.709], ["Ta", 0.4872, 0.6561, 0.6535], ["O", 0.792, 0.1761, 0.8563], ["O", 0.2308, 0.7338, 0.8308], ["O", 0.7256, 0.3636, 0.9604], ["Ta", 0.0292, 0.0159, 0.8], ["O", 0.7061, 0.4863, 0.805], ["Ta", 0.96, 0.0053, 0.9245], ["O", 0.816, 0.831, 0.9162], ["O", 0.8951, 0.8325, 0.6831], ["Ta", 0.8475, 0.3276, 0.6461], ["O", 0.391, 0.1221, 0.7312], ["O", 0.11, 0.9744, 0.9117], ["O", 0.3805, 0.3705, 0.745], ["O", 0.6773, 0.3806, 0.8714], ["Ta", 0.2585, 0.0563, 0.7018], ["O", 0.1073, 0.3337, 0.9621], ["Ta", 0.8254, 0.1763, 0.8172], ["O", 0.276, 0.7532, 0.9171], ["O", 0.6319, 0.1552, 0.9027], ["Ta", 0.2986, 0.1879, 0.7573], ["O", 0.365, 0.2077, 0.6275], ["O", 0.4597, 0.9585, 0.6277], ["O", 0.2306, 0.562, 0.7836], ["Ta", 0.1049, 0.7918, 0.7529], ["O", 0.4486, 0.1913, 0.7822], ["Ta", 0.8751, 0.5052, 0.9384], ["O", 0.1408, 0.8692, 0.7144], ["Ta", 0.624, 0.1878, 0.8633], ["O", 0.9476, 0.5804, 0.8341], ["O", 0.012, 0.5495, 0.9651], ["O", 0.1642, 0.3013, 0.6303], ["Ta", 0.3211, 0.6687, 0.7527], ["O", 0.4318, 0.4056, 0.8088], ["O", 0.4531, 0.7882, 0.6751], ["O", 0.5969, 0.6435, 0.685], ["O", 0.3428, 0.0215, 0.9134], ["O", 0.235, 0.487, 0.9125], ["O", 0.3876, 0.2897, 0.6903], ["Ta", 0.0692, 0.3305, 0.9249], ["O", 0.3253, 0.1831, 0.96], ["O", 0.8354, 0.1731, 0.6293], ["Ta", 0.2971, 0.2883, 0.652], ["O", 0.8325, 0.6557, 0.9626], ["O", 0.3402, 0.4713, 0.6741], ["O", 0.5007, 0.0266, 0.9614], ["O", 0.9045, 0.1374, 0.9142], ["O", 0.3355, 0.6685, 0.6303], ["Ta", 0.3936, 0.6741, 0.9209], ["Ta", 0.3747, 0.5069, 0.8308], ["O", 0.4808, 0.7044, 0.824], ["O", 0.9903, 0.0111, 0.9622], ["O", 0.9524, 0.3577, 0.8042], ["O", 0.4645, 0.2068, 0.8452], ["O", 0.7247, 0.631, 0.8572], ["O", 0.1926, 0.4722, 0.8345], ["O", 0.7237, 0.5382, 0.9169], ["Ta", 0.5965, 0.4857, 0.8864], ["O", 0.6277, 0.7782, 0.6294], ["Ta", 0.5414, 0.3045, 0.8115], ["O", 0.2974, 0.825, 0.7532], ["Ta", 0.4066, 0.7984, 0.8457], ["O", 0.1116, 0.5986, 0.7312], ["O", 0.3925, 0.7052, 0.8773], ["Ta", 0.9998, 0.8659, 0.6491], ["O", 0.9104, 0.7204, 0.7429], ["O", 0.9984, 0.681, 0.9166], ["O", 0.1443, 0.95, 0.7735], ["O", 0.1617, 0.1175, 0.7285], ["Ta", 0.8256, 0.6533, 0.8248], ["Ta", 0.1709, 0.8367, 0.9252], ["O", 0.1642, 0.8565, 0.6322], ["O", 0.5417, 0.6162, 0.9114], ["Ta", 0.3385, 0.8404, 0.6551], ["O", 0.9547, 0.1074, 0.8226], ["O", 0.7131, 0.0148, 0.7942], ["O", 0.158, 0.6811, 0.6713], ["O", 0.4522, 0.3178, 0.9044], ["O", 0.462, 0.4852, 0.6307], ["O", 0.438, 0.4757, 0.8639], ["O", 0.8761, 0.7039, 0.6301], ["O", 0.0498, 0.6527, 0.7834], ["O", 0.1726, 0.8556, 0.963], ["O", 0.5046, 0.9886, 0.8533], ["Ta", 0.0249, 0.5631, 0.6961], ["Ta", 0.3035, 0.1643, 0.9219], ["O", 0.6731, 0.2311, 0.8191], ["O", 0.7808, 0.1195, 0.9619], ["O", 0.5392, 0.5212, 0.9629], ["O", 0.6867, 0.8117, 0.9648], ["O", 0.6964, 0.3351, 0.6312], ["Ta", 0.7843, 0.6996, 0.7131], ["O", 0.7241, 0.8028, 0.7362], ["O", 0.9757, 0.9854, 0.6271], ["O", 0.3676, 0.5793, 0.724]]}, "definitions": "The barrier for holes is the channel's valence edge less the insulator's, and that for electrons is the insulator's conduction edge less the channel's. By our own rule, the glass's valence edge passes over one filled level for every 20 anions, which in oxides usually puts it 0.2 to 0.7 eV under the highest, and with nitrogen can put it further. Its conduction edge passes over up to as many empty levels that are spread over fewer than ten atoms.", "notes_on_the_results": {"known_limit": "Against 12 measured cases on GaN and SiC, ten of this method's conduction edges were within about 0.8 eV, as often high as low. MgO's was about 3 eV too low, and that of an oxide of Al and Ti 1.5 eV too high. So a change in the barrier for electrons between insulators was no better than predicting none. "}, "run_times": ["r²SCAN and HSE06 on the channel's crystal (4 atoms): 11 s on 16 vCPUs (Intel Xeon).", "melt, quench and vibrations of the glass with PET-MAD, 6 runs (98 atoms): 900 to 1,981 s each on 4 vCPUs (AMD EPYC, Intel Xeon).", "r²SCAN relaxation of the glass in the DFT code, 6 runs (98 atoms): 135 to 507 s each on 16 vCPUs (AMD EPYC, Intel Xeon).", "levels of the glass in the DFT code, once with HSE06 and twice with dielectric-dependent PBE0, 6 runs (98 atoms): 205 to 414 s each on 16 vCPUs (AMD EPYC).", "melt and quench of the insulator on the channel with PET-MAD, 10 runs (282 atoms): 647 to 1,406 s each on 16 vCPUs (AMD EPYC, Intel Xeon).", "r²SCAN relaxation of the stack in the DFT code, 10 runs (372 atoms): 353 to 814 s each on 16 vCPUs (AMD EPYC, Intel Xeon)."]}